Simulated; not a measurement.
{"formula": "CaAg2", "space_group": "Imma", "property": "surface energy and work function", "of": {"face": "(0 1 1)", "termination": "Ag, with CaAg at 0.98 Å beneath it as cut"}, "method": {"name": "r²SCAN on a slab", "program": "dft", "known_error": "In our r²SCAN tests, work functions were 0.2 eV too low on average and up to 0.7 (37 faces of 16 crystals), and five elements' mean surface energies within 21% of measurement; compounds' are untested."}, "notes": ["The surface stress is rough: in our test on one face of a metal, it went from 0.8 to 1.9 N/m with the mesh and the thickness.", "The cut breaks 23.5 Ca–Ag (3.23 to 3.43 Å), 11.8 Ag–Ag (2.74 to 2.88 Å) and 3.9 Ca–Ca (3.71 Å) bonds per nm², for the two new faces together.", "The slab is bare and stoichiometric. A learned potential (PET-OMat) chose its cut and starting positions, from which r²SCAN relaxed it. A reconstruction may have been missed, and no other thickness was tried."], "caution": "The crystal's structure or ground state is in some doubt; see the notes after the results.", "values": {"surface_energy_J_per_m2": 0.76, "work_function_eV": 3.54, "tensile_surface_stress_averaged_over_directions_N_per_m": 0.5, "outer_atoms_move_out_from_slab_middle_A": {"Ag": -0.22}}, "structure": {"cell": {"a": 4.688, "b": 7.262, "c": 8.118}, "sites": [["Ca", "4e", 0, 0.25, 0.0466], ["Ag", "8h", 0, 0.0519, 0.6624]], "relaxed_in": "r²SCAN", "starting_structure": "a calculated one from the Materials Project", "slab": {"atoms": 18, "thickness_A": 16.2, "surface_cell": {"a": 4.69, "b": 5.93, "gamma": 66.7}}}, "ground_state": {"method": "r²SCAN", "program": "dft", "energy_above_hull_meV_per_atom": 0, "magnetic_order": "none"}, "notes_on_the_results": {"notes": ["Another cut of this face gives 0.73 J/m².", "The remaining notes are on the crystal's structure and ground state.", "Learned potentials relaxed some other structures of this formula and put them higher, and DFT didn't calculate them, so one may still be lower."]}, "run_times": {"this_property": ["The learned potential PET-OMat, first guess at the structure, which DFT may not use (6 atoms): 11 s on 4 vCPUs (AMD EPYC).", "The learned potential PET-OMat, screening and relaxations of candidate slabs, 3 runs (at most 112 atoms): from 39 s (1 face) to 1.7 min (12 faces) on 16 vCPUs, summing to 3.1 min.", "r²SCAN relaxation in a fixed cell, 6 runs (cell with vacuum): from 19 s (18 atoms, 64 k-points, 3 steps) to 39 s (24 atoms, 49 k-points, 4 steps) on 16 vCPUs (AMD EPYC), summing to 2.8 min.", "r²SCAN single point, 9 runs: from 13 s (6 atoms, 1,536 k-points) to 66 s (24 atoms, 96 k-points, cell with vacuum) on 16 vCPUs (AMD EPYC), summing to 4.7 min.", "Together these used 2.8 vCPU-hours.", "These runs were for 6 cuts of its faces together."]}}